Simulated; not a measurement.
{"formula": "UIr", "space_group": "Cmcm", "property": "plasma frequency and Fermi velocity", "method": {"name": "r²SCAN", "program": "The DFT code and BoltzTraP2 26.3.1", "known_error": "In our tests on 28 metals, its plasma frequencies missed the measured ones by 13% in the median and were mostly too high, most of all in the magnets Fe and FeSn, at 1.7 and 2.6 times the measured."}, "notes": ["BoltzTraP2 interpolated the bands from 7086 irreducible k-points. The sums over the Fermi surface are at 300 K, without spin–orbit coupling. The plasma frequency is Drude's, unscreened. All electrons are taken to have one mean free path λ, which isn't calculated. Correlations that make electrons heavier are left out.", "In reality an actinide's 5f bands are much changed by spin–orbit coupling and by correlation, which are left out, so these figures are only a rough guide wherever those bands reach the Fermi level.", "These are the figures of the magnetic order that is given, and can change much with that order.", "The remaining notes are on the crystal's structure and ground state.", "A partly filled 5f shell has several states in r²SCAN, and a calculation can end in one that is up to 0.1 eV per atom above the lowest, with another gap and another ranking of the magnetic orders. In our tests, r²SCAN's volumes for metals with moments on uranium ran from 4% too small to 7% too large.", "DFT can miss strong correlation in the 5f bands of uranium, so the real states at the Fermi level may be quite different.", "r²SCAN can give a metal moments that are too large, or that the real one lacks, and can choose the wrong order."], "caution": "The crystal's structure or ground state is in some doubt; see the notes after the results.", "structure": {"cell": {"a": 3.835, "b": 10.896, "c": 4.059}, "sites": [["U", "4c", 0, 0.1355, 0.25], ["Ir", "4c", 0, 0.4022, 0.25]], "relaxed_in": "r²SCAN", "starting_structure": "a calculated one from the Materials Project"}, "values": {"plasma_frequency_eV": 3.15, "rms_fermi_velocity_1e5_m_per_s": 2.35, "resistivity_times_mean_free_path_1e-16_ohm_m2": 13.6, "lowest_plasma_frequency_eV": 2.35, "highest_plasma_frequency_eV": 3.71, "resistivity_times_mean_free_path_along_best_axis_1e-16_ohm_m2": 9.5, "resistivity_times_mean_free_path_along_worst_axis_1e-16_ohm_m2": 21.7}, "ground_state": {"method": "r²SCAN", "program": "dft", "energy_above_hull_meV_per_atom": 0, "magnetic_order": "antiferromagnetic", "kind_of_order_is_decided_in_this_method": false}, "notes_on_the_results": {"notes": ["The plasma frequency is 3.71 eV along c, 3.24 along a and 2.35 along b, with a root mean square of 3.15. On their own k-mesh, these sums have 1.45 states per eV and atom at the Fermi level.", "The resistivity times λ is 9.50 × 10⁻¹⁶ Ω m² along c, 14.3 along a and 21.7 along b, with a harmonic mean of 13.6.", "The remaining notes are on the crystal's structure and ground state.", "The crystal's relaxation began in space group P2_1 with 16 atoms in the primitive cell, and ended within 0.03 Å of the higher symmetry of space group Cmcm.", "The ground state's moments on uranium are the spins alone, without the orbital moments that spin–orbit coupling brings. The real moments on uranium, and their order, may be quite different, and in many such metals they vanish.", "The magnetic order is undecided, since the lowest states are too close to rank with confidence."]}, "run_times": {"this_property": ["r²SCAN single point with band energies, 26 runs (8 atoms, 528 k-points, spin-polarised): from 36 s (bands at 546 k-points) to 52 s (bands at 545 k-points) on 16 vCPUs (AMD EPYC), summing to 19 min.", "BoltzTraP2, band interpolation and Boltzmann transport, 4 runs (8 atoms, 22 bands): from 5 s (146 irreducible k-points) to 30 s (2,602 irreducible k-points) on 4 vCPUs (AMD EPYC), summing to 50 s.", "BoltzTraP2, band interpolation and Boltzmann transport (8 atoms, 22 bands, 7,086 irreducible k-points): 3.4 min on 32 vCPUs (AMD EPYC).", "Together these used 6.9 vCPU-hours."]}}